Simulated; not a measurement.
{"series": "ZrO2 with 2 Y on cation sites, 2 X on cation sites and 2 anion vacancies, in a cell of 32 formula units, stress-free", "what_changes": "the element X", "about": "These values are gathered from the members' own records, and the series may have further members that aren't given here. A pair of members is compared in the methods that have both. The methods disagree on it if two put it in opposite orders, each by more than any stated margin, and it's otherwise too close to tell if one is within that margin. Signs are counted likewise. A percentage is null where the mean size is within the margin. Agreement between methods doesn't show that they're right.", "quantities": [{"quantity": "the monoclinic (P2₁/c) phase's energy over the polar phase's, in meV per formula unit", "methods_and_checks": ["DFT, from structures that the learned potential PET-MAD proposed. Each semilocal functional has its own relaxations, and any other method is a single point on those of r²SCAN+rVV10. The nearest checks against measurements follow, for r²SCAN+rVV10. The tetragonal phase's energy over the monoclinic's at 0 K, against the heats of that change in hot HfO2 and ZrO2: 28% too high on 2 values (mark 30%); the change is 98% off. This missed our marks. Whether the dopants with which one lab found a high remanent polarisation (Y, La, Sr, Ba, Nd, Sm and Er) favour polar over monoclinic HfO2, at 6.25%, more than those with a low one (Al, Ga, In, Mg, Co and Ni): 42 of 42 pairs go the right way. This met our marks. The order within either group wasn't tested. Which way HfO2's phases move with more Y, Sr, Ba, Mg or Ce, against experiment: 5 of 6 go the right way. This met our marks. The wrong one is Mg's."], "members": [{"member": "Gd", "note": "Its own record lists a doubt. Of two searches for the stress-free polar phase, before any neutral vacancy was added, the less distorted cell was kept, which lay 16% of the way to another phase or variant. The other, at 28%, was 18 meV per formula unit lower in r²SCAN+rVV10.", "r²SCAN": -40.7, "PBEsol": -41.2, "LDA": -29.5, "HSE06": -52.0}, {"member": "Ga", "note": "The polar phase isn't kept in LDA.", "r²SCAN": -33.5, "PBEsol": -34.3, "HSE06": -45.4}, {"member": "Sc", "note": "Its own record lists a doubt. Of two searches for the stress-free polar phase, before any neutral vacancy was added, the less distorted cell was kept, which lay 16% of the way to another phase or variant. The other, at 41%, was 4 meV per formula unit lower in r²SCAN+rVV10.", "r²SCAN": -41.3, "PBEsol": -42.7, "LDA": -28.5, "HSE06": -55.3}]}, {"quantity": "the tetragonal (P4₂/nmc) phase's energy over the polar phase's, in meV per formula unit", "methods_and_checks": ["DFT, from structures that the learned potential PET-MAD proposed. Each semilocal functional has its own relaxations, and any other method is a single point on those of r²SCAN+rVV10. The nearest checks against measurements follow, for r²SCAN+rVV10. The tetragonal phase's energy over the monoclinic's at 0 K, against the heats of that change in hot HfO2 and ZrO2: 28% too high on 2 values (mark 30%); the change is 98% off. This missed our marks. Whether the dopants with which one lab found a high remanent polarisation (Y, La, Sr, Ba, Nd, Sm and Er) favour polar over monoclinic HfO2, at 6.25%, more than those with a low one (Al, Ga, In, Mg, Co and Ni): 42 of 42 pairs go the right way. This met our marks. The order within either group wasn't tested. Which way HfO2's phases move with more Y, Sr, Ba, Mg or Ce, against experiment: 5 of 6 go the right way. This met our marks. The wrong one is Mg's."], "members": [{"member": "Gd", "note": "Its own record lists a doubt. Of two searches for the stress-free polar phase, before any neutral vacancy was added, the less distorted cell was kept, which lay 16% of the way to another phase or variant. The other, at 28%, was 18 meV per formula unit lower in r²SCAN+rVV10.", "r²SCAN": -46.5, "PBEsol": -51.2, "LDA": -74.3, "HSE06": -45.7}, {"member": "Ga", "note": "The polar phase isn't kept in LDA.", "r²SCAN": -24.3, "PBEsol": -29.5, "HSE06": -22.5}, {"member": "Sc", "note": "Its own record lists a doubt. Of two searches for the stress-free polar phase, before any neutral vacancy was added, the less distorted cell was kept, which lay 16% of the way to another phase or variant. The other, at 41%, was 4 meV per formula unit lower in r²SCAN+rVV10.", "r²SCAN": -15.0, "PBEsol": -22.2, "LDA": -42.4, "HSE06": -15.1}]}, {"quantity": "the polar phase's gap, in eV", "methods_and_checks": ["DFT, from structures that the learned potential PET-MAD proposed. Each semilocal functional has its own relaxations, and any other method is a single point on those of r²SCAN+rVV10. The gap counts a defect's level. The nearest checks against measurements follow. The HSE06 gap, against a film of Hf0.5Zr0.5O2: 6% too high on 1 value (mark 10%). This met our marks."], "members": [{"member": "Gd", "note": "Its own record lists a doubt. Of two searches for the stress-free polar phase, before any neutral vacancy was added, the less distorted cell was kept, which lay 16% of the way to another phase or variant. The other, at 28%, was 18 meV per formula unit lower in r²SCAN+rVV10.", "r²SCAN+rVV10": 3.89, "r²SCAN": 3.95, "PBEsol": 3.47, "LDA": 3.47, "HSE06": 4.99}, {"member": "Ga", "note": "The polar phase isn't kept in LDA.", "r²SCAN+rVV10": 4.02, "r²SCAN": 4.05, "PBEsol": 3.56, "HSE06": 5.13}, {"member": "Sc", "note": "Its own record lists a doubt. Of two searches for the stress-free polar phase, before any neutral vacancy was added, the less distorted cell was kept, which lay 16% of the way to another phase or variant. The other, at 41%, was 4 meV per formula unit lower in r²SCAN+rVV10.", "r²SCAN+rVV10": 3.99, "r²SCAN": 4.04, "PBEsol": 3.56, "LDA": 3.56, "HSE06": 5.1}], "agreement": {"margin": 0.03, "all methods": {"on_each_member's_sign": {"agree": 3, "disagree": 0}, "on_each_pair's_order": {"agree": 2, "disagree": 0, "too_close_to_tell": 1}}, "r²SCAN against r²SCAN+rVV10": {"on_each_member's_sign": {"agree": 3, "disagree": 0}, "on_each_pair's_order": {"agree": 2, "disagree": 0, "too_close_to_tell": 1}, "mean_difference": 0.0467, "mean_absolute_difference_as_percent_of_the_mean_size": 1.2, "mean_absolute_difference_in_changes_between_members_as_percent_of_their_mean_size": 23.1}, "PBEsol against r²SCAN+rVV10": {"on_each_member's_sign": {"agree": 3, "disagree": 0}, "on_each_pair's_order": {"agree": 2, "disagree": 0, "too_close_to_tell": 1}, "mean_difference": -0.437, "mean_absolute_difference_as_percent_of_the_mean_size": 11.0, "mean_absolute_difference_in_changes_between_members_as_percent_of_their_mean_size": 30.8}, "HSE06 against r²SCAN+rVV10": {"on_each_member's_sign": {"agree": 3, "disagree": 0}, "on_each_pair's_order": {"agree": 2, "disagree": 0, "too_close_to_tell": 1}, "mean_difference": 1.11, "mean_absolute_difference_in_changes_between_members_as_percent_of_their_mean_size": 7.7}, "LDA against r²SCAN+rVV10": {"on_each_member's_sign": {"agree": 2, "disagree": 0}, "on_each_pair's_order": {"agree": 1, "disagree": 0}, "mean_difference": -0.425, "mean_absolute_difference_as_percent_of_the_mean_size": 10.8, "mean_absolute_difference_in_changes_between_members_as_percent_of_their_mean_size": 10.0}}}, {"quantity": "the barrier to uniform reversal across the cation planes, in meV per formula unit", "methods_and_checks": ["DFT, from structures that the learned potential PET-MAD proposed. Each semilocal functional has its own relaxations, and any other method is a single point on those of r²SCAN+rVV10. A barrier is its top over the starting state, so it leaves out the larger climb from any lower structure on the way. Barriers have no measured values. The nearest checks against measurements follow, for r²SCAN+rVV10. The steepest slope of a uniform reversal's energy against its polarisation, on the route where it's least, against the coercive fields along c of (111) HfO2 films with Ce, Y or Zr: 7.7 times as large on 5 values (mark 50%). This missed our marks. Films switch by nuclei and moving walls."], "members": [{"member": "Gd", "note": "No value, as the reversed state relaxed to a structure nearer to the tetragonal phase."}, {"member": "Ga", "note": "The polar phase isn't kept in LDA.", "r²SCAN+rVV10": 134.7, "r²SCAN": 148.9, "PBEsol": 135.7, "HSE06": 167.4}, {"member": "Sc", "note": "Its own record lists a doubt. Of two searches for the stress-free polar phase, before any neutral vacancy was added, the less distorted cell was kept, which lay 16% of the way to another phase or variant. The other, at 41%, was 4 meV per formula unit lower in r²SCAN+rVV10.", "r²SCAN+rVV10": 141.9, "r²SCAN": 151.8, "PBEsol": 141.8, "LDA": 141.3, "HSE06": 170.0}], "agreement": {"margin": 2.0, "all methods": {"on_each_member's_sign": {"agree": 2, "disagree": 0}, "on_each_pair's_order": {"agree": 1, "disagree": 0}}, "r²SCAN against r²SCAN+rVV10": {"on_each_member's_sign": {"agree": 2, "disagree": 0}, "on_each_pair's_order": {"agree": 1, "disagree": 0}, "mean_difference": 12.1, "mean_absolute_difference_as_percent_of_the_mean_size": 8.7, "mean_absolute_difference_in_changes_between_members_as_percent_of_their_mean_size": 59.7}, "PBEsol against r²SCAN+rVV10": {"on_each_member's_sign": {"agree": 2, "disagree": 0}, "on_each_pair's_order": {"agree": 1, "disagree": 0}, "mean_difference": 0.45, "mean_absolute_difference_as_percent_of_the_mean_size": 0.4, "mean_absolute_difference_in_changes_between_members_as_percent_of_their_mean_size": 15.3}, "HSE06 against r²SCAN+rVV10": {"on_each_member's_sign": {"agree": 2, "disagree": 0}, "on_each_pair's_order": {"agree": 1, "disagree": 0}, "mean_difference": 30.4, "mean_absolute_difference_as_percent_of_the_mean_size": 22.0, "mean_absolute_difference_in_changes_between_members_as_percent_of_their_mean_size": 63.9}}}, {"quantity": "the barrier on the lowest free path found, in meV per formula unit", "methods_and_checks": ["DFT, from structures that the learned potential PET-MAD proposed. Each semilocal functional has its own relaxations, and any other method is a single point on those of r²SCAN+rVV10. A barrier is its top over the starting state, so it leaves out the larger climb from any lower structure on the way. On a free path the rows of atoms needn't reverse in step, so its barrier depends on the cell's size. The main method is r²SCAN+rVV10. The other methods have only the saddle that is highest in the main one. Barriers have no measured values. The nearest checks against measurements follow, for r²SCAN+rVV10. The steepest slope of a uniform reversal's energy against its polarisation, on the route where it's least, against the coercive fields along c of (111) HfO2 films with Ce, Y or Zr: 7.7 times as large on 5 values (mark 50%). This missed our marks. Films switch by nuclei and moving walls."], "members": [{"member": "Gd", "note": "No value, for a reason that its own record gives."}, {"member": "Ga", "note": "The polar phase isn't kept in LDA. Not every route had a reversed state to search towards.", "r²SCAN+rVV10": 59.7, "r²SCAN": 61.6, "PBEsol": 57.1, "HSE06": 66.4}, {"member": "Sc", "note": "Not every route had a reversed state to search towards. Its own record lists a doubt. Of two searches for the stress-free polar phase, before any neutral vacancy was added, the less distorted cell was kept, which lay 16% of the way to another phase or variant. The other, at 41%, was 4 meV per formula unit lower in r²SCAN+rVV10.", "r²SCAN+rVV10": 18.4, "r²SCAN": 18.7, "PBEsol": 19.3, "HSE06": 18.4}]}, {"quantity": "the polarisation that reverses across the cation planes, in μC/cm²", "methods_and_checks": ["DFT, from structures that the learned potential PET-MAD proposed. Each semilocal functional has its own relaxations, and any other method is a single point on those of r²SCAN+rVV10. The nearest checks against measurements follow, for r²SCAN+rVV10. The polarisation by the tetragonal route, against spontaneous ones inferred from Y-doped HfO2 films: 12% off on 3 values (mark 20%). This met our marks. That polarisation, against √3 times the remanent one of (111) HfO2 films with Ce, Y or Zr: 2.1 times as large on 5 values (mark 20%); the changes are 46% off; 2 of 2 go the right way. This missed our marks. A remanent value counts only the part of a film that is polar and switches."], "members": [{"member": "Gd", "note": "No value, as the reversed state relaxed to a structure nearer to the tetragonal phase."}, {"member": "Ga", "note": "The polar phase isn't kept in LDA.", "r²SCAN+rVV10": 77.5, "r²SCAN": 78.9, "PBEsol": 77.1}, {"member": "Sc", "note": "Its own record lists a doubt. Of two searches for the stress-free polar phase, before any neutral vacancy was added, the less distorted cell was kept, which lay 16% of the way to another phase or variant. The other, at 41%, was 4 meV per formula unit lower in r²SCAN+rVV10.", "r²SCAN+rVV10": 70.4, "r²SCAN": 71.0, "PBEsol": 70.1, "LDA": 72.2}], "agreement": {"margin": 0.3, "all methods": {"on_each_member's_sign": {"agree": 2, "disagree": 0}, "on_each_pair's_order": {"agree": 1, "disagree": 0}}, "r²SCAN against r²SCAN+rVV10": {"on_each_member's_sign": {"agree": 2, "disagree": 0}, "on_each_pair's_order": {"agree": 1, "disagree": 0}, "mean_difference": 1.0, "mean_absolute_difference_as_percent_of_the_mean_size": 1.4, "mean_absolute_difference_in_changes_between_members_as_percent_of_their_mean_size": 11.3}, "PBEsol against r²SCAN+rVV10": {"on_each_member's_sign": {"agree": 2, "disagree": 0}, "on_each_pair's_order": {"agree": 1, "disagree": 0}, "mean_difference": -0.35, "mean_absolute_difference_as_percent_of_the_mean_size": 0.5, "mean_absolute_difference_in_changes_between_members_as_percent_of_their_mean_size": 1.4}}}]}